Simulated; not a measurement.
{"formula": "NiCoP4O12", "space_group": "C2/c", "property": "band gap", "method": {"name": "HSE06, without phonons or spin–orbit coupling", "program": "dft", "known_error": "In our tests on 44 magnetic insulators of 3d metals, HSE06 missed the measured gap, mostly an edge of absorption, by 0.7 eV on average, and was usually too wide."}, "notes": ["Whether the gap is direct is judged in the zone of the magnetic cell, which is twice as large as the crystal's primitive cell and folds its bands.", "Excitations within a partly filled d shell can absorb light far below this gap.", "The remaining notes are on the crystal's structure and ground state.", "r²SCAN+U can choose the wrong magnetic order, or give one to a crystal that really has none."], "values": {"band_gap_eV": 5.05, "gap_type": "direct", "least_direct_gap_eV": 5.05, "sizes_of_the_largest_moments_within_atomic_spheres_μB": {"Co": 2.64, "Ni": 1.75}}, "structure": {"cell": {"a": 11.72, "b": 8.29, "c": 9.875, "beta": 118.26}, "sites": [["Ni", "4c", 0.25, 0.25, 0], ["Co", "4e", 0, 0.5549, 0.25], ["P", "8f", 0.0092, 0.2365, 0.4761], ["P", "8f", 0.1962, 0.0074, 0.697], ["O", "8f", 0.0346, 0.3802, 0.4079], ["O", "8f", 0.0503, 0.2547, 0.9181], ["O", "8f", 0.0766, 0.1105, 0.1561], ["O", "8f", 0.1424, 0.1409, 0.5646], ["O", "8f", 0.2025, 0.4162, 0.8249], ["O", "8f", 0.2343, 0.0773, 0.8491]], "relaxed_in": "r²SCAN+U (U = 2.4 eV on Ni and 2.3 eV on Co)", "starting_structure": "a calculated one from the Alexandria database"}, "ground_state": {"method": "r²SCAN+U", "program": "dft", "energy_above_hull_meV_per_atom": 0, "band_gap_eV": 3.92, "magnetic_order": "antiferromagnetic"}, "run_times": {"this_property": ["HSE06 single point with band energies (72 atoms, 8 k-points, bands at 7 k-points, spin-polarised): 3.2 min on 32 vCPUs (AMD EPYC)."]}}